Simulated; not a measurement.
{"formula": "Ba3Sr7", "space_group": "Amm2", "property": "relaxed structure and formation energy", "method": {"name": "r²SCAN", "program": "dft", "known_error": "On alloys and other crystals with few anions or none in our tests, it missed measured formation enthalpies by 0.05 eV per atom and volumes by 1.5% on average. Its competing phases and elements may have used any of our builds. Put on one zero, their energies agreed within 0.13 meV per atom in nine of ten, but about one magnetic run in fifty ended in another state."}, "notes": ["A learned potential took the relaxation's first steps, and DFT finished it. No distortion of lower symmetry was looked for, except any that an order of spins or orbitals brings, so the crystal may be unstable against one.", "The hull is built from a list of measured and predicted phases of these elements, in the same method. Most of those were relaxed by a learned potential and then loosely by DFT, which in a few left the potential's cell as it was.", "The states at the Fermi level are averaged over about 0.1 eV.", "A label such as Ba1 counts that element's sites, in the structure's order.", "The formation energy is relative to bcc Ba and fcc Sr (ferromagnetic in r²SCAN, unlike the real metal; the moments lower that metal by about 8 meV per Sr atom)."], "caution": "Some of these results are doubtful; see the notes after them.", "structure": {"cell": {"a": 7.117, "b": 4.39, "c": 38.028}, "sites": [["Ba", "2a", 0, 0, 0], ["Ba", "2a", 0, 0, 0.3966], ["Ba", "2b", 0.5, 0, 0.1315], ["Sr", "2a", 0, 0, 0.1988], ["Sr", "2a", 0, 0, 0.5994], ["Sr", "2a", 0, 0, 0.7963], ["Sr", "2b", 0.5, 0, 0.3306], ["Sr", "2b", 0.5, 0, 0.5315], ["Sr", "2b", 0.5, 0, 0.7325], ["Sr", "2b", 0.5, 0, 0.9318]], "relaxed_in": "r²SCAN", "before_relaxation": {"source": "a calculated one from the Alexandria database", "space_group": "Amm2", "cell": {"a": 6.117, "b": 6.127, "c": 30.596}, "sites": [["Ba", "2a", 0, 0, 0], ["Ba", "2a", 0, 0, 0.3973], ["Ba", "2b", 0.5, 0, 0.103], ["Sr", "2a", 0, 0, 0.2022], ["Sr", "2a", 0, 0, 0.6028], ["Sr", "2a", 0, 0, 0.7982], ["Sr", "2b", 0.5, 0, 0.2977], ["Sr", "2b", 0.5, 0, 0.5001], ["Sr", "2b", 0.5, 0, 0.7022], ["Sr", "2b", 0.5, 0, 0.8973]]}}, "values": {"formation_energy_eV_per_atom": -0.042, "energy_above_hull_meV_per_atom": 0, "cohesive_energy_eV_per_atom": 1.91, "band_gap_eV": 0.0, "states_at_fermi_level_per_eV_per_atom": 0.52, "unenhanced_sommerfeld_coefficient_mJ_per_K2_per_mol_of_atoms": 1.22, "density_g_per_cm3": 2.87, "volume_Å3_per_atom": 59.4, "magnetic_order": "none", "kind_of_order_is_decided_in_this_method": false, "dimensions_of_bonding": 3, "is_polar": true, "nearest_neighbours_Å": {"Sr–Sr": 4.31, "Ba–Sr": 4.35}, "neighbours": {"Ba1 and Ba2": "8 Sr at 4.35 to 4.40 Å and 4 Ba at 4.39 to 4.50 Å [anticuboctahedron]", "Ba3": "10 Sr at 4.36 to 4.42 Å and 2 Ba at 4.39 Å [anticuboctahedron]", "Sr1, Sr3 and Sr6": "10 Sr at 4.31 to 4.39 Å and 2 Ba at 4.38 to 4.42 Å [anticuboctahedron]", "Sr2 and Sr5": "6 Ba at 4.35 to 4.39 Å and 6 Sr at 4.37 to 4.39 Å [anticuboctahedron]", "Sr4": "10 Sr at 4.33 to 4.43 Å and 2 Ba at 4.36 Å [anticuboctahedron]", "Sr7": "6 Sr (2 at 4.38, 2 at 4.39 and 2 at 4.43 Å) and 6 Ba (4 at 4.39 and 2 at 4.40 Å) [anticuboctahedron]"}, "lowest_mixture_of_other_formulas": [{"formula": "BaSr17", "space_group": "C2/m", "share_of_atoms": 0.699, "formation_energy_eV_per_atom": -0.006, "structure_is_by_analogy": true}, {"formula": "Ba13Sr2", "space_group": "P-1", "share_of_atoms": 0.301, "formation_energy_eV_per_atom": -0.022, "structure_is_from": "Alexandria"}], "energy_above_that_mixture_meV_per_atom": -31}, "notes_on_the_results": {"notes": ["The crystal's relaxation moved far from the starting structure.", "Another structure of this formula, one from Alexandria in space group Amm2 too but with its atoms arranged differently, lies 53 meV per atom above the crystal.", "No moments are counted, by the atomic spheres and the net moment, but the run that gives its energy is spin-polarised, which the real crystal may not be. Its spin density's absolute value adds up to 0.65 μB per atom. Other results here may be for a state without spin. A rougher run with a net moment of 1 μB held in the primitive cell lay 24 meV per atom lower, so a state with moments probably lies lower. In the run that had moments, the largest on an atom was 0.08 μB.", "This is the lowest state found from 15 collinear starts. The list's distances and energies, per magnetic atom, are from rougher runs with fewer k-points, on one structure close to the final one. The list leaves out further states, from +414 up. The atoms that count as magnetic here are 1/3 of the Ba."]}, "run_times": {"relaxation_and_ground_state": ["The learned potential PET-MAD, first guess at the structure, which DFT may not use (10 atoms): 19 s on 4 vCPUs (AMD EPYC).", "r²SCAN single point, 9 runs (10 atoms): from 23 s (80 k-points, light settings) to 3.4 min (75 k-points, spin-polarised, light settings) on 4 vCPUs (AMD EPYC), summing to 20 min.", "r²SCAN single point, 9 runs (spin-polarised, light settings): from 26 s to 83 s (both of those: 10 atoms, 80 k-points) on 16 vCPUs (AMD EPYC), summing to 8.6 min.", "r²SCAN relaxation (10 atoms, 30 k-points, 14 steps): 1.9 min on 4 vCPUs (AMD EPYC).", "r²SCAN relaxation, 6 runs (10 atoms): from 19 s (160 k-points, 2 steps) to 2.5 min (80 k-points, spin-polarised, 11 steps) on 16 vCPUs (AMD EPYC), summing to 9.8 min.", "r²SCAN single point with band energies, 3 runs (10 atoms, bands at 114 k-points): from 24 s (100 k-points) to 3.4 min (288 k-points, spin-polarised) on 16 vCPUs (AMD EPYC), summing to 4.2 min.", "Together these used 7.5 vCPU-hours."]}}